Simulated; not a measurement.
{"material": "amorphous SiO₂/largely crystalline HfO₂ with an oxide layer of 50% Be and 50% Zr", "family": "dipole layers between amorphous silica and largely crystalline hafnia", "design": {"dopant": "Zr", "codopant": "Be", "share": 50}, "added_cations_1e14_per_cm2": {"Be": 3.63, "Zr": 3.63}, "method": "Learned potentials made this structure. NEP89 quenched the two films, and PET-MAD relaxed them, and then, with every mass set to 25 u, melted the middle of the stack at 5000 K, held it at 3200 K for 4.5 ps, cooled it to 1400 K in 9 ps and then to 100 K, and relaxed it. r²SCAN at 500 eV (PAW, Γ point, dipole correction) then relaxed it for up to 12 steps, towards 0.12 eV/Å. Atoms tagged 0 stayed where the potentials put them, and those tagged 2 moved as one body. The undoped stacks' and crystalline oxides' values were calculated beforehand in the DFT code, with the same PAW files. A threshold shift is the vacuum step of a blank, which is the same stack with a layer of HfO₂, less this stack's.", "check_against_measurements": "This method missed its check: for six elements, differences between mean shifts were 0.32 V off, where 0.25 was allowed and predicting no change gives 0.44. That supports a large change's direction, and not its size. The other quantities are unchecked. No measured shift was compared for Be. No measured shift was compared for Zr.", "limits": "There is no silicon channel, gate metal or fixed charge, and the layer was put at the interface by hand. The potentials have no explicit long-range electrostatics. PET-MAD's energies favour large dipoles more than r²SCAN's do, so it probably exaggerates differences between layers. The slab's free faces can set its gap. The melt's height is fixed by an assumed volume for each oxide, which the added thickness mostly repeats.", "note": "This is one small glass. Its step scatters from glass to glass by 0.6 to 1.2 V, depending on the layer, so only the mean of many is a prediction. A state's shares are as the DFT code divides it among the atoms, and another division would give other shares.", "zero_of_the_shifts": "The blank only adds HfO₂ to HfO₂, which should shift nothing, yet its vacuum step lies 0.26 ± 0.05 V from that of the stack with no layer, for an unknown cause. So the zero of these shifts is unsure by about that much, and those from the blank were mostly more negative than the measured ones.", "threshold_shift_of_all_cells_V": {"mean": 0.034, "standard_error": 0.067, "cells": 128, "mean_from_the_stack_with_no_layer": 0.299}, "r2SCAN": {"vacuum_step_hafnia_less_silica_eV": -1.291, "slab_gap_eV": 3.821, "highest_filled_state_shares": {"O": 0.94, "Si": 0.0, "Hf": 0.05, "Be": 0.0, "Zr": 0.0}, "lowest_empty_state_shares": {"O": 0.33, "Si": 0.02, "Hf": 0.15, "Be": 0.0, "Zr": 0.5}, "threshold_shift_V": 0.264, "largest_force_left_eV_per_angstrom": 0.071, "dopants": {"Be": {"effective_coordination_number": 3.13, "oxygen_bond_angstrom": 1.57, "share_of_its_oxygens_on_Si": 0.3, "share_of_its_oxygens_on_Hf": 0.8}, "Zr": {"effective_coordination_number": 4.39, "oxygen_bond_angstrom": 2.042, "share_of_its_oxygens_on_Si": 0.59, "share_of_its_oxygens_on_Hf": 0.47}}, "Si_O_Si_bridges": 41, "oxygens_on_one_Si": 14, "O_O_bonds": 0}, "structure_from_the_learned_potentials": {"cell_angstrom": [10.5, 10.5, 28.0], "elements": "O Si O Si O O O O O O Si O Si O O O O Si O Si O O O Si O O Si O O O O Si Si Si O O Si O Si O O O O O O O Si Si Si O Si O Si Si O Si O O O O Si O Si Si O O O O O O Si O O Hf O O O O O O O Hf O O Hf O O Hf Hf Hf Hf O O O O O Hf O O O O O Hf O Hf Hf Hf O Hf O Hf Hf O O O Hf O Hf Hf O O O O Hf O O O O O O Hf O O Hf O O Hf O O Hf Hf O O O O Be O O O O Be O O O Zr Be Zr O Zr O Be O Zr O", "tags": "10001100010110110101101110011001111100011100111000100111100001000000010011211212221112221112221121211221212112211211211221221222211222112112221111111111111111111111", "positions_angstrom": [[0.859, 3.48, 10.028], [8.499, 0.38, 6.299], [6.005, 5.307, 7.892], [9.253, 5.872, 6.834], [8.111, 2.381, 11.516], [7.116, 3.824, 9.652], [2.183, 1.842, 8.08], [8.112, 10.235, 7.743], [0.698, 2.908, 6.16], [6.282, 8.914, 9.108], [9.8, 2.844, 7.007], [8.59, 4.801, 11.911], [0.981, 2.038, 9.242], [5.594, 0.103, 7.273], [6.141, 4.207, 12.113], [6.796, 8.451, 11.641], [1.512, 9.627, 7.749], [6.322, 7.779, 10.246], [10.091, 1.973, 8.343], [8.963, 6.843, 9.686], [4.533, 4.016, 9.801], [7.318, 10.379, 5.287], [6.903, 0.912, 9.647], [0.873, 5.037, 10.48], [3.915, 9.516, 11.909], [7.854, 5.862, 6.002], [1.434, 7.113, 5.985], [9.264, 8.132, 10.641], [2.73, 8.475, 9.73], [1.994, 0.681, 5.72], [9.397, 4.352, 7.373], [3.552, 8.181, 11.087], [8.378, 8.755, 11.88], [9.902, 4.732, 12.897], [9.496, 5.685, 14.148], [1.604, 8.832, 15.842], [5.011, 2.874, 6.084], [5.503, 6.865, 5.784], [4.252, 7.87, 5.792], [7.369, 6.571, 9.972], [2.934, 7.064, 12.084], [1.1, 1.105, 10.576], [9.069, 6.907, 8.098], [4.816, 9.271, 5.076], [10.064, 5.713, 9.889], [4.834, 7.198, 10.556], [7.461, 3.847, 11.225], [2.5, 8.381, 8.14], [2.096, 2.129, 6.476], [8.59, 2.023, 6.277], [5.531, 9.839, 15.988], [5.71, 4.23, 5.503], [5.738, 3.947, 8.768], [8.498, 6.96, 14.468], [5.988, 1.012, 11.952], [7.396, 0.978, 11.194], [0.684, 5.309, 12.089], [1.685, 7.072, 7.605], [0.053, 6.23, 5.866], [9.991, 10.393, 5.993], [1.025, 9.971, 6.219], [6.014, 8.362, 16.502], [6.66, 10.376, 8.455], [6.28, 5.552, 6.291], [3.852, 8.416, 7.259], [5.303, 1.534, 5.202], [3.381, 3.003, 6.05], [5.571, 2.79, 7.629], [1.128, 8.597, 5.39], [8.462, 10.37, 11.732], [5.718, 0.02, 5.65], [2.946, 6.941, 5.299], [6.719, 3.055, 18.222], [8.303, 4.035, 17.39], [6.468, 9.162, 21.104], [4.69, 7.737, 19.047], [8.308, 7.781, 18.451], [6.466, 3.915, 21.105], [9.652, 2.582, 17.672], [8.219, 3.589, 22.916], [8.218, 8.84, 22.917], [4.716, 5.029, 21.399], [8.798, 7.635, 15.87], [1.248, 10.331, 19.327], [10.103, 0.782, 18.575], [9.967, 9.163, 21.1], [1.225, 1.147, 22.864], [8.217, 10.278, 21.391], [1.176, 3.828, 17.557], [2.825, 1.073, 18.787], [4.911, 4.081, 17.704], [9.97, 1.188, 20.91], [4.719, 1.147, 22.863], [2.964, 3.916, 21.106], [1.936, 3.395, 15.667], [8.748, 8.066, 13.281], [4.718, 10.277, 21.392], [1.147, 5.3, 19.288], [1.215, 3.587, 22.924], [1.116, 7.636, 18.219], [6.297, 0.395, 16.903], [6.467, 6.439, 20.914], [2.967, 7.693, 22.495], [8.259, 5.239, 19.208], [2.967, 2.44, 22.491], [5.245, 6.729, 15.694], [9.968, 2.442, 22.492], [3.546, 7.159, 16.802], [2.988, 6.62, 18.699], [1.213, 8.84, 22.918], [1.217, 5.028, 21.398], [9.978, 6.475, 18.815], [3.859, 9.967, 15.919], [2.97, 1.193, 20.903], [8.183, 0.348, 19.17], [3.348, 3.464, 14.308], [4.713, 3.587, 22.919], [6.433, 6.916, 18.895], [1.826, 0.247, 15.311], [9.97, 3.912, 21.105], [8.21, 1.15, 22.861], [4.284, 2.233, 17.97], [1.223, 6.4, 22.867], [1.216, 10.279, 21.39], [10.06, 5.154, 17.248], [2.972, 6.443, 20.911], [2.966, 9.167, 21.109], [9.967, 6.439, 20.914], [8.219, 6.399, 22.869], [4.652, 0.089, 19.301], [6.298, 1.123, 18.718], [6.466, 1.19, 20.905], [4.718, 8.837, 22.917], [6.468, 7.691, 22.496], [4.848, 4.545, 15.657], [7.733, 3.706, 15.494], [9.968, 7.695, 22.493], [4.841, 5.24, 19.317], [3.936, 7.756, 14.499], [6.465, 2.442, 22.489], [8.219, 5.029, 21.396], [4.718, 6.396, 22.873], [9.936, 9.6, 17.346], [0.516, 0.506, 13.838], [1.508, 0.974, 17.068], [0.758, 8.725, 17.157], [1.478, 2.541, 19.022], [2.883, 1.329, 13.81], [2.723, 3.405, 12.33], [2.333, 5.541, 10.102], [3.124, 8.335, 15.814], [10.338, 3.203, 13.196], [2.974, 4.794, 17.683], [6.919, 6.305, 14.432], [1.084, 1.816, 12.494], [3.513, 6.786, 13.444], [4.727, 0.385, 13.216], [4.064, 5.303, 13.476], [3.75, 4.946, 11.35], [6.368, 5.712, 17.264], [8.786, 8.516, 17.119], [5.967, 10.017, 14.434], [6.359, 4.123, 14.204], [5.129, 2.485, 14.146]]}, "structure_after_r2SCAN": {"cell_angstrom": [10.5, 10.5, 28.0], "elements": "O Si O Si O O O O O O Si O Si O O O O Si O Si O O O Si O O Si O O O O Si Si Si O O Si O Si O O O O O O O Si Si Si O Si O Si Si O Si O O O O Si O Si Si O O O O O O Si O O Hf O O O O O O O Hf O O Hf O O Hf Hf Hf Hf O O O O O Hf O O O O O Hf O Hf Hf Hf O Hf O Hf Hf O O O Hf O Hf Hf O O O O Hf O O O O O O Hf O O Hf O O Hf O O Hf Hf O O O O Be O O O O Be O O O Zr Be Zr O Zr O Be O Zr O", "tags": "10001100010110110101101110011001111100011100111000100111100001000000010011211212221112221112221121211221212112211211211221221222211222112112221111111111111111111111", "positions_angstrom": [[0.82, 3.342, 10.116], [8.499, 0.38, 6.299], [6.005, 5.307, 7.892], [9.253, 5.872, 6.834], [8.175, 2.272, 11.466], [7.107, 3.783, 9.657], [2.183, 1.842, 8.08], [8.112, 10.235, 7.743], [0.698, 2.908, 6.16], [6.288, 8.903, 9.096], [9.8, 2.844, 7.007], [8.54, 4.685, 11.981], [0.974, 1.955, 9.238], [5.594, 0.103, 7.273], [6.136, 3.976, 12.124], [6.789, 8.371, 11.624], [1.512, 9.627, 7.749], [6.298, 7.748, 10.214], [10.091, 1.973, 8.343], [8.913, 6.737, 9.676], [4.52, 4.033, 9.785], [7.318, 10.379, 5.287], [6.894, 0.887, 9.66], [0.768, 4.925, 10.458], [3.897, 9.43, 11.913], [7.854, 5.862, 6.002], [1.434, 7.113, 5.985], [9.272, 7.971, 10.674], [2.705, 8.453, 9.726], [1.994, 0.681, 5.72], [9.397, 4.352, 7.373], [3.535, 8.118, 11.065], [8.374, 8.633, 11.883], [9.894, 4.609, 12.908], [9.527, 5.568, 14.16], [1.612, 8.643, 15.784], [5.011, 2.874, 6.084], [5.503, 6.865, 5.784], [4.252, 7.87, 5.792], [7.314, 6.518, 9.93], [2.902, 6.968, 12.018], [1.098, 0.956, 10.514], [9.069, 6.907, 8.098], [4.816, 9.271, 5.076], [9.909, 5.502, 9.865], [4.809, 7.175, 10.498], [7.464, 3.719, 11.225], [2.5, 8.381, 8.14], [2.096, 2.129, 6.476], [8.59, 2.023, 6.277], [5.547, 9.63, 15.928], [5.71, 4.23, 5.503], [5.738, 3.947, 8.768], [8.477, 6.802, 14.451], [6.058, 0.885, 11.99], [7.437, 0.869, 11.192], [0.628, 5.237, 12.059], [1.685, 7.072, 7.605], [0.053, 6.23, 5.866], [9.991, 10.393, 5.993], [1.025, 9.971, 6.219], [5.997, 8.142, 16.429], [6.66, 10.376, 8.455], [6.28, 5.552, 6.291], [3.852, 8.416, 7.259], [5.303, 1.534, 5.202], [3.381, 3.003, 6.05], [5.571, 2.79, 7.629], [1.128, 8.597, 5.39], [8.505, 10.245, 11.696], [5.718, 0.02, 5.65], [2.946, 6.941, 5.299], [6.75, 2.836, 18.128], [8.346, 3.8, 17.322], [6.494, 8.909, 21.02], [4.702, 7.487, 18.968], [8.327, 7.563, 18.426], [6.491, 3.663, 21.021], [9.691, 2.367, 17.607], [8.244, 3.336, 22.832], [8.243, 8.588, 22.833], [4.741, 4.777, 21.315], [8.762, 7.459, 15.861], [1.284, 10.09, 19.236], [10.137, 0.573, 18.518], [9.992, 8.911, 21.016], [1.25, 0.894, 22.78], [8.242, 10.026, 21.306], [1.193, 3.606, 17.511], [2.857, 0.834, 18.707], [4.936, 3.857, 17.616], [9.995, 0.936, 20.825], [4.744, 0.894, 22.779], [2.99, 3.664, 21.022], [1.968, 3.219, 15.616], [8.711, 7.936, 13.288], [4.744, 10.024, 21.307], [1.157, 5.056, 19.204], [1.241, 3.334, 22.84], [1.13, 7.407, 18.148], [6.33, 0.17, 16.848], [6.493, 6.187, 20.83], [2.992, 7.44, 22.411], [8.281, 5.002, 19.12], [2.992, 2.188, 22.407], [5.216, 6.528, 15.607], [9.993, 2.19, 22.408], [3.53, 6.951, 16.721], [3.002, 6.392, 18.615], [1.238, 8.588, 22.834], [1.242, 4.775, 21.314], [9.993, 6.253, 18.737], [3.879, 9.799, 15.862], [2.995, 0.941, 20.819], [8.207, 0.138, 19.09], [3.35, 3.301, 14.252], [4.738, 3.334, 22.835], [6.444, 6.67, 18.82], [1.815, 0.053, 15.226], [9.996, 3.66, 21.02], [8.236, 0.898, 22.777], [4.321, 2.015, 17.926], [1.249, 6.147, 22.783], [1.241, 10.027, 21.306], [10.083, 4.936, 17.172], [2.997, 6.19, 20.827], [2.991, 8.915, 21.025], [9.992, 6.186, 20.83], [8.244, 6.146, 22.785], [4.677, -0.147, 19.218], [6.316, 0.912, 18.65], [6.491, 0.937, 20.821], [4.744, 8.584, 22.833], [6.494, 7.438, 22.412], [4.858, 4.345, 15.559], [7.806, 3.478, 15.416], [9.993, 7.443, 22.409], [4.888, 4.987, 19.239], [3.931, 7.617, 14.432], [6.491, 2.189, 22.405], [8.244, 4.776, 21.312], [4.743, 6.144, 22.789], [9.958, 9.387, 17.304], [0.506, 0.369, 13.77], [1.516, 0.782, 16.981], [0.777, 8.523, 17.104], [1.494, 2.298, 18.962], [2.875, 1.179, 13.767], [2.695, 3.248, 12.269], [2.209, 5.45, 10.035], [3.118, 8.143, 15.749], [10.361, 3.091, 13.187], [3.006, 4.571, 17.623], [6.923, 6.105, 14.378], [1.079, 1.689, 12.429], [3.46, 6.667, 13.387], [4.756, 0.264, 13.221], [3.95, 5.182, 13.422], [3.605, 4.856, 11.309], [6.36, 5.497, 17.168], [8.788, 8.333, 17.11], [6.0, 9.829, 14.383], [6.414, 3.902, 14.172], [5.126, 2.292, 14.138]]}, "run_times": ["melt and quench of 2 cells with the learned potential PET-MAD, 64 runs (164 atoms): 2,131 to 5,766 s each on 4 vCPUs (AMD EPYC, Intel Xeon).", "r²SCAN relaxation, 128 runs (164 atoms): 101 to 643 s each on 16 vCPUs (AMD EPYC, Intel Xeon).", "HSE06 single point, 4 runs (164 atoms): 531 to 794 s each on 16 vCPUs (AMD EPYC, Intel Xeon)."]}